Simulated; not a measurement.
{"formula": "Nb4AlC3", "space_group": "P6_3/mmc", "property": "relaxed structure and ground state", "method": {"name": "PBE0", "program": "dft", "in_general": "The crystal is relaxed with density functional theory in a plane-wave PAW code, using PBE0, a hybrid functional with a quarter of exact exchange, with spin. DFT starts from a learned potential's guess (PET-MAD or PET-OMat) where that lies near the starting structure, and from the starting structure too where the guess goes far. A few collinear magnetic orders are tried wherever a moment survives, and the relaxation keeps the starting symmetry unless such an order lowers it. All this is at 0 K, for perfectly ordered crystals, without zero-point energy, spin–orbit coupling, a Hubbard U or long-range dispersion forces. Here r²SCAN relaxes each crystal first and searches its magnetic orders. PBE0 then relaxes it again on a coarser k-mesh, and its energy is corrected to the usual mesh by the change that r²SCAN shows between the two. In HSE06, where we tested it, that leaves an error of about 2 meV per atom in an insulator, and up to 20 in a metal. Where both functionals give a crystal no moments and a gap of over 0.15 eV, and r²SCAN shows that the coarser mesh displaces its structure, that is corrected in the same way."}, "notes": ["PBE0 began from r²SCAN's result, and ran on a coarser k-mesh. Its energy is corrected to the usual mesh by the change that r²SCAN shows between the two, which in a metal leaves it uncertain by 5 to 20 meV per atom."], "structure": {"cell": {"a": 3.126, "c": 24.116}, "sites": [["Nb", "4e", 0, 0, 0.1567], ["Nb", "4f", "1/3", "2/3", 0.0553], ["Al", "2c", "1/3", "2/3", 0.25], ["C", "2a", 0, 0, 0], ["C", "4f", "1/3", "2/3", 0.6081]], "relaxed_in": "PBE0", "starting_structure": "a calculated one from the Materials Project", "before_relaxation": {"space_group": "P6_3/mmc", "cell": {"a": 3.16, "c": 24.365}, "sites": [["Nb", "4e", 0, 0, 0.1572], ["Nb", "4f", "1/3", "2/3", 0.0552], ["Al", "2c", "1/3", "2/3", 0.25], ["C", "2a", 0, 0, 0], ["C", "4f", "1/3", "2/3", 0.6087]]}}, "values": {"volume_Å3_per_atom": 12.76, "density_g_per_cm3": 7.07, "formation_energy_eV_per_atom": -0.722, "band_gap_eV": 0.0, "magnetic_order": "none"}, "notes_on_the_results": {"notes": ["Relaxed Nb₄AlC₃: space group P6_3/mmc, 16 atoms in the primitive cell, 12.76 Å³ per atom, 7.07 g/cm³", "Neighbours: Nb1 has 3 C at 2.15 Å, 3 Al at 2.88 Å and 9 Nb (3 at 3.04 and 6 at 3.13 Å). Nb2 has 6 C (3 at 2.21 and 3 at 2.24 Å) and 12 Nb (3 at 3.04, 6 at 3.13 and 3 at 3.22 Å) [NbC₆ octahedron]. Al has 6 Nb at 2.88 Å and 6 Al at 3.13 Å [anticuboctahedron]. C1 has 6 Nb at 2.24 Å. C2 has 6 Nb (3 at 2.15 and 3 at 2.21 Å).", "Formation energy: −0.722 eV per atom, from bcc Nb (space group Im-3m), fcc Al (space group Fm-3m) and graphite (space group P6_3/mmc).", "Magnetism: no moments. No lower state with moments came from a search in r²SCAN, or from a start with high spins in PBE0.", "r²SCAN had relaxed the crystal to 12.97 Å³ per atom.", "Band gap (PBE0): none, so it is a metal."]}, "run_times": {"this_calculation": ["r²SCAN single point, 7 runs (16 atoms): from 5 s (64 k-points) to 22 s (512 k-points) on 4 vCPUs, summing to 83 s.", "r²SCAN relaxation (16 atoms, 288 k-points, 5 steps): 24 s on 4 vCPUs (Intel Xeon 6975P-C).", "PBE0 single point, 3 runs (16 atoms, 64 k-points): from 33 s to 2.5 min (spin-polarised) on 16 vCPUs (AMD EPYC), summing to 3.9 min.", "PBE0 relaxation (16 atoms, 64 k-points, 7 steps): 2.0 min on 16 vCPUs (AMD EPYC).", "Together these used 1.7 vCPU-hours."]}}